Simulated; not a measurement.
{"property": "how strain changes a point defect's energies", "host": "fcc Ir", "formula": "Ir", "defect": "Mg on a site of Ir", "symbol": "Mg_Ir", "method": "Plane-wave PAW DFT, in a supercell of 108 sites with 6×6×6 k-points, Methfessel–Paxton smearing of 0.2 eV and the defect's own symmetry, at 0 K and without vibrations, dispersion or spin–orbit coupling. It started on that site and was rattled and relaxed, and no other site was searched. PBEsol relaxed the atoms to 0.005 eV/Å without strain, and to 0.01 at each strain of the series. r²SCAN and RPBE each moved the atoms again, without strain. Each method has its own lattice and elastic constants, and its cutoff's middle is 390 eV in PBEsol, 570 eV in r²SCAN and 390 eV in RPBE. Each relaxed cell was searched for lower electronic states of that symmetry. A strained one starts from the unstrained structure and magnetic order, so another form may come lower under strain. Dipoles come from the stress less the perfect supercell's, averaged over the defect's own symmetry.", "known_error": "On about 4×4×4 k-points the main method (PBEsol, or RPBE in Fe, Co and Ni) missed 63 measured volumes of solutes and vacancies in elemental metals by just over 25% of their mean size on average, with every clear sign right, which narrowly fails a mark that was set beforehand. It was worst in iron and for both vacancies that were checked, whose contractions came out about twice the measured ones. No compound was checked. The series' departures from straight lines depend on the k-mesh, and are unsure.", "definitions": "Strain and stress are positive in tension. The conventional cell's a lies along x and its b in the plane of x and y, and tensors are listed as xx, yy, zz, yz, xz and xy. The elastic dipole is minus the formation energy's slope in the strain, with the atoms' chemical potentials fixed. The relaxation volume is that energy's slope in the pressure, where 1 Å³ is 6.24 meV/GPa. It's the crystal's change of volume at a fixed number of sites. An atom's listed neighbours are only its nearest, and may leave out bonds that are over about a tenth longer. Under biaxial strain the crystal is a film on the named plane with a free face, and under uniaxial stress a bar along the named direction with free sides, both by linear elasticity.", "notes": [], "host_crystal": {"space_group": "Fm-3m", "a_b_c_Å": {"PBEsol": [3.83, 3.83, 3.83], "r²SCAN": [3.845, 3.845, 3.845], "RPBE": [3.886, 3.886, 3.886]}, "volume_per_atom_Å3": {"PBEsol": 14.05, "r²SCAN": 14.21, "RPBE": 14.67}, "bulk_modulus_GPa": {"PBEsol": 387, "r²SCAN": 378, "RPBE": 332}, "elastic_constants_in_PBEsol_GPa": {"C11": 649, "C12": 257, "C44": 286}}, "structure_in_PBEsol": {"point_group_within_0.04_Å": "m-3m", "in_words": "One Mg has 12 Ir at 2.72 Å, and lies on a site of Ir, which in the perfect crystal has 12 neighbours at a mean 2.71 Å.", "nearest_atoms_Å": ["Mg 0.00 0.00 0.00", "Ir 1.92 1.92 0.00", "Ir 1.92 0.00 1.92", "Ir 1.92 0.00 -1.92", "Ir -1.92 1.92 0.00", "Ir -1.92 -1.92 0.00", "Ir 0.00 -1.92 -1.92", "Ir -1.92 0.00 1.92", "Ir 0.00 1.92 1.92", "Ir 0.00 -1.92 1.92", "Ir 1.92 -1.92 0.00", "Ir -1.92 0.00 -1.92", "Ir 0.00 1.92 -1.92"]}, "Bader_charges_and_volumes_in_PBEsol": "Mg +1.60 e and 4.6 Å³", "elastic_dipole_eV": {"PBEsol": [1.7, 1.7, 1.7, 0.0, 0.0, 0.0], "r²SCAN": [1.5, 1.5, 1.5, 0.0, 0.0, 0.0], "RPBE": [2.0, 2.0, 2.0, 0.0, 0.0, 0.0]}, "relaxation_volume_Å3": {"PBEsol": 0.7, "r²SCAN": 0.6, "RPBE": 1.0}, "slopes_of_the_formation_energy": {"meV_per_%_of_biaxial_strain": {"(1 1 1)": {"PBEsol": -25, "r²SCAN": -23, "RPBE": -30}}, "meV_per_%_of_strain_under_uniaxial_stress": {"[1 0 0]": {"PBEsol": -7, "r²SCAN": -7, "RPBE": -9}}}, "agreement_of_the_methods": "Each of the defect's volumes and slopes has 3 methods. Of the 3 that aren't close to zero, they agree on every sign, and their range is a median 26% of the largest size.", "series_in_PBEsol": {"hydrostatic_pressure": {"volume_change_%": [-1.5, 0.0, 1.5], "pressure_GPa": [6.04, 0.0, -5.57], "defect": {"change_in_formation_energy_meV": [20, 0, -30], "mean_distance_from_Mg_to_its_12_nearest_Ir_Å": [2.704, 2.721, 2.738]}}, "biaxial_strain_on_(1 1 1)": {"strain_%": [-2.0, -1.0, 0.0, 1.0, 2.0], "stress_GPa": [-19.63, -9.21, 0.0, 8.11, 15.22], "volume_change_per_unit_strain": 1.49, "defect": {"change_in_formation_energy_meV": [8, 15, 0, -34, -88], "mean_distance_from_Mg_to_its_12_nearest_Ir_Å": [2.687, 2.704, 2.721, 2.739, 2.757]}}, "uniaxial_stress_along_[1 0 0]": {"strain_%": [-1.0, 0.0, 1.0], "stress_GPa": [-5.1, 0.0, 4.96], "volume_change_per_unit_strain": 0.43, "defect": {"change_in_formation_energy_meV": [4, 0, -11], "mean_distance_from_Mg_to_its_12_nearest_Ir_Å": [2.716, 2.721, 2.726]}}}, "run_times": ["PBEsol relaxation, in the DFT code (108 atoms): 39 s on 32 vCPUs (AMD EPYC).", "PBEsol relaxation and search for lower states of the perfect supercell, in the DFT code (108 atoms): 84 s on 32 vCPUs (AMD EPYC).", "PBEsol relaxation and search for lower states, in the DFT code (108 atoms): 378 s on 32 vCPUs (AMD EPYC).", "PBEsol relaxations and searches for lower states under strain of the perfect supercell, in the DFT code, 3 runs (108 atoms): 140 to 717 s each on 32 vCPUs (AMD EPYC).", "PBEsol relaxations and searches for lower states under strain, in the DFT code, 3 runs (108 atoms): 843 to 1,933 s each on 32 vCPUs (AMD EPYC).", "r²SCAN relaxation and search for lower states of the perfect supercell, in the DFT code (108 atoms): 157 s on 32 vCPUs (AMD EPYC).", "r²SCAN relaxation and search for lower states, in the DFT code (108 atoms): 1,051 s on 32 vCPUs (AMD EPYC).", "RPBE relaxation and search for lower states of the perfect supercell, in the DFT code (108 atoms): 80 s on 32 vCPUs (AMD EPYC).", "RPBE relaxation and search for lower states, in the DFT code (108 atoms): 431 s on 32 vCPUs (Intel Xeon)."]}